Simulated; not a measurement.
{"formula": "Sr2TbInS5", "space_group": "Cmc2_1", "property": "refractive index and optical absorption", "method": {"name": "r²SCAN by independent particles, moved to HSE06's gap, without excitons, local fields, phonons or spin–orbit coupling", "program": "our DFT code", "known_error": "We have no test with 4f electrons held in the core, and in our tests on 54 other crystals with direct gaps over 1.2 eV, it missed the refractive index measured below the gap by 3% on average."}, "notes": ["The 4f electrons of Tb are held in the core, so every transition from or to them is missing, and the real crystal can absorb light below these onsets.", "Spin–orbit coupling, which is left out, may lower the onsets.", "The onsets share the error of HSE06's gap. In our tests on six semiconductors with 4f electrons in the core, HSE06's gap was narrower than the measured one, mostly an edge of absorption, by 0.35 eV on average and by up to 0.6.", "The remaining notes are on the crystal's structure and ground state.", "Tb is calculated as trivalent, with its 4f electrons held in the core, so their moment and levels are left out. Its PAW file is pslibrary's, regenerated with an added f projector that was set by agreement with VASP.", "The gap in r²SCAN is usually too narrow, but the 4f levels that are left out, above all Pr's and Tb's, can really lie inside a wide gap, and make the real one narrower still."], "structure": {"cell": {"a": 4.045, "b": 17.202, "c": 12.694}, "sites": [["Sr", "4a", 0, 0.1123, 0], ["Sr", "4a", 0, 0.1384, 0.3836], ["Tb", "4a", 0, 0.2135, 0.6747], ["In", "4a", 0, 0.473, 0.2364], ["S", "4a", 0, 0.0519, 0.6294], ["S", "4a", 0, 0.2847, 0.0289], ["S", "4a", 0, 0.3163, 0.3178], ["S", "4a", 0, 0.3695, 0.6885], ["S", "4a", 0, 0.492, 0.9195]], "relaxed_in": "r²SCAN", "starting_structure": "a calculated one from the Alexandria database"}, "values": {"refractive_index_at_long_wavelengths": 2.34, "electronic_permittivity": 5.48, "refractive_index_at_589_nm": 2.47, "refractive_index_at_589_nm_by_polarisation": {"along a": 2.47, "along b": 2.46, "along c": 2.48}, "birefringence_at_long_wavelengths": 0.016, "birefringence_at_589_nm": 0.024, "abbe_number": 13, "onset_of_direct_absorption_at_1_per_μm_eV": 2.95, "onset_above_band_gap_eV": 0.15, "onset_of_direct_absorption_at_10_per_μm_eV": 3.8, "direct_absorption_at_589_nm_per_μm": 0, "efficiency_of_an_ideal_solar_cell_0.5_μm_thick_by_direct_absorption_percent": 5.2}, "ground_state": {"method": "r²SCAN", "program": "our DFT code", "energy_above_hull_meV_per_atom": 13, "magnetic_order_without_4f_moments": "none"}, "notes_on_the_results": {"notes": ["Every transition is moved up by 0.53 eV, which makes the least direct gap 2.80 eV, as in HSE06. That is also its band gap.", "The transition across r²SCAN's least direct gap, at Γ, is weak: its Kane energy 2|p|²/m is 0.54 eV, as a mean over polarisations (0.00 along a, 0.00 along b and 1.6 along c). The first transition at that point whose mean Kane energy is 1 eV or more lies 0.11 eV higher.", "Some polarisation reaches 1 per μm at 2.88 eV, and at 3.04 eV all of them do, a spread of 0.16 eV. By axis, it is first reached at 3.04 eV along a, 2.92 eV along b and 2.88 eV along c.", "Up to 10 eV, the mean ε₂, smoothed by 0.1 eV, has a peak of 8.8 at 6.6 eV.", "Sunlight (AM1.5G) offers 3.1 mA/cm² above the band gap of 2.80 eV, of which a film 500 nm thick on a mirror, with no reflection at its front, absorbs 2.3. With only the radiative loss of a perfect absorber with that gap, a film's efficiency would be 5.2%."]}, "run_times": {"this_property": ["Our DFT code, HSE06 single point with band energies (18 atoms, 24 k-points, bands at 2 k-points): 2.9 min on 16 vCPUs (AMD EPYC).", "Our DFT code, r²SCAN single point with independent-particle optics (18 atoms, 81 k-points, 185 bands, k·p interpolation between the k-points): 3.1 min on 4 vCPUs (Intel Xeon).", "Our DFT code, r²SCAN single point with independent-particle optics (18 atoms, 81 k-points, 1 k-point for the optics, 62 empty bands): 35 s on 4 vCPUs (AMD EPYC).", "Together these used 61 vCPU-minutes."]}}